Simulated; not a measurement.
{"formula": "MgPd5As", "space_group": "P4/mmm", "property": "surface energy and work function", "of": {"face": "(1 0 0)", "terminations": ["Pd3As, with MgPd2 at 1.99 Å beneath it as cut", "MgPd2, with Pd3As at 1.99 Å beneath it as cut"]}, "method": {"name": "r²SCAN on a slab", "program": "dft", "known_error": "In our r²SCAN tests, work functions were 0.2 eV too low on average and up to 0.7 (37 faces of 16 crystals), and five elements' mean surface energies within 21% of measurement; compounds' are untested."}, "notes": ["The surface stress is rough: in our test on one face of a metal, it went from 0.8 to 1.9 N/m with the mesh and the thickness.", "The cut breaks 21.6 Pd–Pd (2.81 Å), 14.4 Mg–Pd (2.81 Å) and 7.2 Pd–As (2.49 Å) bonds per nm², for the two new faces together.", "The slab's two sides differ, so its energy and stress are their means, and any pair of numbers is in the order of the terminations.", "The slab is bare and stoichiometric. A learned potential (PET-OMat) chose its cut and starting positions, from which r²SCAN relaxed it, with its middle held. A reconstruction may have been missed, and no other thickness was tried."], "structure": {"cell": {"a": 3.972, "c": 6.982}, "sites": [["Mg", "1a", 0, 0, 0], ["Pd", "1c", 0.5, 0.5, 0], ["Pd", "4i", 0, 0.5, 0.285], ["As", "1d", 0.5, 0.5, 0.5]], "relaxed_in": "r²SCAN", "starting_structure": "a calculated one from the Alexandria database", "slab": {"atoms": 28, "thickness_A": 15.9, "surface_cell": {"a": 3.97, "b": 6.98, "gamma": 90.0}}}, "values": {"mean_surface_energy_J_per_m2": 1.5, "work_function_eV": [4.85, 4.28], "mean_tensile_surface_stress_averaged_over_directions_N_per_m": 1.4, "outer_atoms_move_out_from_slab_middle_A": [{"Pd": -0.07, "As": 0.04}, {"Mg": -0.14, "Pd": -0.02}]}, "ground_state": {"method": "r²SCAN", "program": "dft", "energy_above_hull_meV_per_atom": 0, "magnetic_order": "none"}, "notes_on_the_results": {"notes": ["Another cut of this face gives 1.54 J/m²."]}, "run_times": {"this_property": ["The learned potential PET-OMat, first guess at the structure, which DFT may not use (7 atoms): 11 s on 4 vCPUs (AMD EPYC).", "The learned potential PET-OMat, screening and relaxations of candidate slabs, 3 runs (at most 112 atoms): from 33 s (1 face) to 2.5 min (13 faces) on 16 vCPUs, summing to 3.7 min.", "r²SCAN relaxation in a fixed cell, 5 runs (cell with vacuum): from 12 s (14 atoms, 100 k-points, 4 steps) to 86 s (56 atoms, 30 k-points, 4 steps) on 16 vCPUs (AMD EPYC), summing to 3.5 min.", "r²SCAN single point, 6 runs: from 18 s (28 atoms, 100 k-points, cell with vacuum) to 89 s (56 atoms, 56 k-points, cell with vacuum) on 16 vCPUs (AMD EPYC), summing to 4.3 min.", "r²SCAN single point, 4 runs: from 30 s (7 atoms, 1,960 k-points) to 71 s (7 atoms, 2,100 k-points) on 4 vCPUs (AMD EPYC), summing to 3.5 min.", "Together these used 3.3 vCPU-hours.", "These runs were for 5 cuts of its faces together."]}}